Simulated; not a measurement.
{"formula": "CdSe", "space_group": "F-43m", "property": "the elastic constants, and the bulk, shear and Young's moduli, in HSE06+D3", "method": {"name": "small strains in HSE06, starting from the crystal as relaxed in HSE06+D3", "program": "dft", "run_in": "HSE06+D3", "as_run": ["The DFT code strained the relaxed crystal in HSE06+D3. Its stresses are corrected for a coarse k-mesh by runs of r²SCAN+rVV10."], "in_general": "The crystal is relaxed in HSE06, with D3 dispersion if its ground state is in HSE06+D3 or has layers, chains or molecules, and strained slightly along each independent direction, in its magnetic order. Each cell's atoms are relaxed on a coarse k-mesh, and r²SCAN's change of stress on a fine one corrects for that, except in magnetic, correlated or nearly gapless insulators. The moduli are Hill's means at 0 K. The DFT code relaxes the crystal and each strained cell's atoms, and gives the stresses. Our own scripts combine them and fit the constants."}, "notes": ["The DFT code strained the relaxed crystal in HSE06+D3. Its stresses are corrected for a coarse k-mesh by runs of r²SCAN+rVV10."], "values": {"bulk_modulus_in_HSE06+D3_in_GPa": 57, "shear_modulus_in_HSE06+D3_in_GPa": 15, "Young's_modulus_in_HSE06+D3_in_GPa": 42}, "structure": {"cell": {"a": 6.052}, "sites": [["Cd", "4a", 0, 0, 0], ["Se", "4c", 0.25, 0.25, 0.25]], "relaxed_in": "HSE06+D3", "starting_structure": "a calculated one from the Materials Project"}, "notes_on_the_results": {"notes": ["Elastic constants in GPa (atoms relaxed under strains of about 1%): C₁₁ = 68.1, C₁₂ = 51.5, C₄₄ = 22.8.", "A polycrystal, by Hill's mean: bulk modulus 57.0 GPa, shear modulus 15.2 GPa, Young's modulus 42.0 GPa, Poisson's ratio 0.38.", "Held at the hybrid's lattice and not its own, and with its atoms relaxed, r²SCAN+rVV10 gives a bulk modulus of 60.3 GPa and a shear modulus of 13.5 GPa."]}, "run_times": {"this_calculation": ["r²SCAN+rVV10 relaxation in a fixed cell for the elastic constants, 3 runs (2 atoms, 7×7×7 k-mesh): from 5 s (1 step) to 6 s (3 steps) on 4 vCPUs, summing to 17 s.", "HSE06+D3 relaxation in a fixed cell for the elastic constants, 2 runs (2 atoms, 5×5×5 k-mesh, 2 steps): 5 to 6 s each on 16 vCPUs (AMD EPYC).", "r²SCAN+rVV10 single point for the elastic constants, 4 runs (2 atoms): from 4 s (5×5×5 k-mesh) to 7 s (7×7×7 k-mesh) on 4 vCPUs (Intel Xeon 6975P-C), summing to 21 s.", "Together these used 5.5 vCPU-minutes."]}}